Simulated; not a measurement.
{"molecule": "SrCl", "what": "The cross section and rate for the ionisation of strontium monochloride by electrons, with its polarisability, in the gas", "formula": "ClSr", "about": "Each species is calculated as one molecule in vacuum, in its lowest form found. Molecules are chosen to fill series, and some have never been made.", "series": ["The ions of MCl, in the gas", "The ions of SrX, in the gas"], "method": {"structure": "The lowest form found of the neutral, a doublet, from starts that the learned potential OrbMol-v2 proposed. It was relaxed in ωB97X-D3(BJ), in PySCF.", "cross_section": "The binary-encounter-Bethe (BEB) model of Kim and Rudd (Phys. Rev. A 50, 3954), a formula with no fitted constant, on the binding and kinetic energies of Hartree–Fock orbitals from PySCF 2.15.1. Those are in def2-TZVP. The level with the largest share (93%) of the orbital that ωB97X-D3(BJ)'s ion lacks is moved to ωB97M-V's vertical ionisation energy, as is any that lies above that, and the others keep Hartree–Fock's energies, which are often too deep. The rates depend strongly on those levels, so they're rougher than the peak. It's the total over all the ions that a collision gives, but leaves out excitation followed by autoionisation. Orbitals of like energies are listed together. Atoms beyond Ne have that basis uncontracted, and SBKJC core potentials, after Huo and Kim (Chem. Phys. Lett. 319, 576). Ionisation from those cores is left out.", "on_G₀W₀'s_levels": "The same sum, on ωB97X-D3(BJ)'s orbitals in that basis, with their binding energies from PySCF's G₀W₀ (density-fitted, by analytic continuation), and with no level moved. Each estimates a band of the photoelectron spectrum, without spin–orbit coupling, though beyond about 20 eV a real band often breaks up into satellites. Levels that DFT puts deeper than 40 eV only keep DFT's energies, and are marked so. A level's make-up is Löwdin's, in the free atoms' orbitals. Each spin has levels of its own, which only roughly stand for the ion's multiplets.", "dipole_and_polarisability": "ωB97M-V without its VV10 term, in PySCF, with all electrons in x2c-TZVPPall and diffuse functions. The polarisability is the electronic part alone, from the dipole in small static fields."}, "checks_against_measurements": ["On 13 measured peak cross sections of main-group molecules (etchants, CO2 and halides of Si, Ga, Ge and Sn), BEB on Hartree–Fock's levels is off by a mean of 1.54 Å² (20.6%), and it misses the limits that were set beforehand (20% in values, 50% in their differences, and 85% of those with the right sign). Its mean signed error is -9.8%, and its largest is 3.71 Å². Its differences between related molecules are 38% off, and 10 of the 11 that are clearly not zero have the right sign. On those 13, BEB on G₀W₀'s levels is off by 22.7%, and misses the limits too. On 7 more (alcohols, oxides of nitrogen and C2H2), which are too few to judge, the two are off by 12.5% and 20.6%, or 16.1% and 19.5% with a rough value for SiMe4.", "The rates, and the cross sections away from the peak, aren't checked.", "On 240 measured photoelectron bands up to 20 eV, of 50 small closed-shell molecules with no metal (matched in order), G₀W₀ is off by a mean of 0.24 eV (1.6%) and at most 1.0 eV, which passes the limit of 3% that was set beforehand. On 58 measured first bands of closed shells, many with heavy atoms, G₀W₀ is off by a mean of 0.15 eV (1.3%) and at most 0.5 eV, which passes the limit of 3% that was set beforehand. Radicals' aren't checked.", "On 16 measured polarisabilities (of hydrides, halides, three metallocenes and OsO4), ωB97M-V is off by a mean of 0.31 Å³ (3.6%), which passes the limit of 6% that was set beforehand, as do its trends. It had no case like this one, so this counts as unchecked."], "vertical_ionisation_energy_eV": {"ωB97M-V": 5.54, "PBE0-D3(BJ)": 5.65, "r²SCAN-D4": 5.54, "B2GP-PLYP-D3(BJ)": 5.66, "CCSD(T)": 5.64}, "Hartree–Fock_orbitals_[binding_eV,kinetic_eV,electrons]": [[5.6, 2.8, 1, "moved to the ionisation energy"], [10.9, 21.2, 4], [11.5, 22.1, 2], [27.0, 14.4, 2]], "BEB_cross_section_Å²": {"8 eV": 1.83, "10 eV": 2.84, "12 eV": 3.82, "15 eV": 5.49, "20 eV": 7.26, "30 eV": 8.7, "50 eV": 8.99, "70 eV": 8.43, "100 eV": 7.45, "200 eV": 5.21, "500 eV": 2.79, "1000 eV": 1.63}, "its_peak": {"eV": 42, "Å²": 9.07}, "BEB_rate_coefficient_for_Maxwellian_electrons_m³_per_s": {"kT = 2 eV": {"value": 3.8e-15, "with_the_methods'_highest_and_lowest_ionisation_energies": [3.4e-15, 3.8e-15]}, "kT = 3 eV": {"value": 1.3e-14, "with_the_methods'_highest_and_lowest_ionisation_energies": [1.2e-14, 1.3e-14]}, "kT = 5 eV": {"value": 4e-14, "with_the_methods'_highest_and_lowest_ionisation_energies": [3.8e-14, 4e-14]}, "kT = 10 eV": {"value": 1.1e-13, "with_the_methods'_highest_and_lowest_ionisation_energies": [1.1e-13, 1.1e-13]}}, "on_G₀W₀'s_levels": {"G₀W₀_levels_[binding_eV,kinetic_eV,electrons,make-up]": [[5.8, 3.0, 1, "83% Sr 5s"], [10.4, 21.4, 4, "98% Cl 3p"], [10.9, 22.2, 2, "96% Cl 3p"], [22.7, 14.5, 2, "97% Cl 3s"]], "BEB_cross_section_Å²": {"8 eV": 1.4, "10 eV": 2.35, "12 eV": 3.6, "15 eV": 5.39, "20 eV": 7.28, "30 eV": 8.94, "50 eV": 9.35, "70 eV": 8.79, "100 eV": 7.78, "200 eV": 5.45, "500 eV": 2.91, "1000 eV": 1.7}, "its_peak": {"eV": 44, "Å²": 9.41}, "BEB_rate_coefficient_for_Maxwellian_electrons_m³_per_s": {"kT = 2 eV": 3e-15, "kT = 3 eV": 1.1e-14, "kT = 5 eV": 3.8e-14, "kT = 10 eV": 1.1e-13}, "agreement": "Its first level, at 5.84 eV, is 5% above ωB97M-V's vertical ionisation energy. Its peak is 4% above that on Hartree–Fock's levels, and its rate at kT = 3 eV is 12% below theirs."}, "in_ωB97M-V": {"dipole_moment_D": 4.56, "mean_polarisability_Å³": 24.1}, "atoms_in_ωB97X-D3(BJ)_Å": "Sr 0.000 0.000 0.000; Cl -2.123 0.666 1.272", "run_times": ["ωB97X-D3(BJ) relaxations of a neutral species, with its vibrations, and its single points in four functionals and with spin–orbit coupling, and its ions at that structure, its Hartree–Fock orbitals and its dipole in small fields, in PySCF (2 atoms): 72 s on 4 vCPUs (Intel Xeon).", "ωB97X-D3(BJ) single points of a neutral and its cation, with the neutral's Hartree–Fock orbitals and G0W0 levels, in PySCF (2 atoms): 15 s on 4 vCPUs (AMD EPYC)."]}